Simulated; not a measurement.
{"formula": "Ni8Al2Si", "space_group": "C2/m", "property": "electric field gradients and quadrupole couplings", "method": {"name": "r²SCAN", "program": "our DFT code", "known_error": "In our tests on 74 crystals, 83 quadrupole couplings of various elements lay typically 10% from the measured ones, and within 25% four times in five, though small ones can be far off."}, "notes": ["The gradients are for atoms at rest. Vzz is the tensor's principal value of largest size. A coupling is the size of eQVzz/h, for the isotope's tabulated quadrupole moment Q (Stone, IAEA, INDC(NDS)-0833, 2021). A site's number counts its element's sites in the structure's order.", "The gradient at Ni1, Ni2, Ni3 and Ni4 is less sure than the known error says. In our repeats of gradients over 0.3 × 10²¹ V/m² that passed our other checks, our DFT code's and VASP's sizes differed by over a quarter at 17 of 48 sites of Ni and 12 of 44 of Ir, against 4% of all others."], "caution": "Some of these results are doubtful; see the notes after them.", "structure": {"cell": {"a": 12.52, "b": 3.641, "c": 5.447, "beta": 105.02}, "sites": [["Ni", "4i", 0.0905, 0, 0.4488], ["Ni", "4i", 0.1736, 0, 0.9145], ["Ni", "4i", 0.3564, 0, 0.8113], ["Ni", "4i", 0.462, 0, 0.2672], ["Al", "4i", 0.2815, 0, 0.3468], ["Si", "2a", 0, 0, 0]], "relaxed_in": "r²SCAN", "starting_structure": "a calculated one from the Alexandria database"}, "values": {"sites": {"Ni1": {"Vzz_1e21_V_per_m2": 1.88, "asymmetry": 0.91, "isotope": "61Ni", "quadrupole_coupling_size_MHz": 7.38, "highest_NQR_line_MHz": 4.17}, "Ni2": {"Vzz_1e21_V_per_m2": 1.78, "asymmetry": 0.72, "isotope": "61Ni", "quadrupole_coupling_size_MHz": 6.97, "highest_NQR_line_MHz": 3.77}, "Ni3": {"Vzz_1e21_V_per_m2": -3.5, "asymmetry": 0.54, "isotope": "61Ni", "quadrupole_coupling_size_MHz": 13.7, "highest_NQR_line_MHz": 7.17}, "Ni4": {"Vzz_1e21_V_per_m2": -3.09, "asymmetry": 0.74, "isotope": "61Ni", "quadrupole_coupling_size_MHz": 12.1, "highest_NQR_line_MHz": 6.58}, "Al": {"Vzz_1e21_V_per_m2": -0.86, "asymmetry": 0.56, "Vzz_axis": "at 21° to its shortest bond (to Ni)", "isotope": "27Al", "quadrupole_coupling_size_MHz": 3.06, "highest_NQR_line_MHz": 0.871}, "Si": {"Vzz_1e21_V_per_m2": -1.52, "asymmetry": 0.29}}}, "ground_state": {"method": "r²SCAN", "program": "our DFT code", "energy_above_hull_meV_per_atom": 77, "magnetic_order": "none"}, "notes_on_the_results": {"notes": ["By Löwdin's projections, Al's p orbital along the axis of Vzz holds 0.92 electrons, and the two across it 0.84 each on average. These counts move charge from anions to cations, so they compare only between sites with like neighbours, and to about 0.03 electron. In our tests an imbalance of under 0.2 electron followed the gradient poorly.", "At Ni1, Ni2, Ni3, Ni4 and Si, a coarser mesh of k-points may change the gradient by up to a quarter, or by 0.04 × 10²¹ V/m² where it is small.", "Where the asymmetry is near 1, Vzz's sign and axis say little."]}, "run_times": {"this_property": ["Our DFT code, r²SCAN single point with electric field gradients, 2 runs (11 atoms): 20 s (800 k-points) and 34 s (1,764 k-points) on 16 vCPUs (AMD EPYC).", "Our DFT code, r²SCAN single point (11 atoms, 800 k-points): 25 s on 16 vCPUs (AMD EPYC).", "Together these used 21 vCPU-minutes."]}}